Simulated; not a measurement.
{"formula": "SrZnOSe", "space_group": "P6_3mc", "property": "Seebeck coefficient against doping and temperature", "of": {"carriers": "electrons"}, "method": {"name": "Boltzmann equation at a constant relaxation time, on r²SCAN's bands with spin–orbit coupling", "program": "The DFT code and BoltzTraP2 26.3.1", "known_error": "In our only tests with gaps over 1 eV in r²SCAN, on three oxides and TiCoSb, whose gaps reach 2.2 eV, it fell short of all 14 measured coefficients, typically by a third. Our checks add no k-points between the lines that a note describes, so a value can occasionally be off by several times what they show, above all where many bands cross near an edge, as in a supercell."}, "notes": ["Each mass is that of one parabolic band with as many electrons and the same conductivity or Seebeck coefficient.", "The values without an axis are for grains of all orientations side by side.", "While one sign of carrier conducts, the coefficient depends on how the relaxation time changes with energy, and not on its length. The second set of values has scattering in proportion to the density of states, which in doped crystals missed measurements by more, nearly always falling short, and sometimes had the wrong sign.", "Doping only moves the Fermi level in the static crystal's bands, which is crude at 10²¹ per cm³. Phonon drag and polarons are left out, and whether the crystal can be so doped or so heated isn't calculated.", "The remaining notes are on the crystal's structure and ground state.", "The gap in r²SCAN is typically 20 to 30% too narrow, by our tests."], "caution": "Some of these results are doubtful; see the notes after them.", "values": {"net_doping_per_cm3": [1e+18, 1e+19, 1e+20, 1e+21], "seebeck_coefficient_microvolt_per_K": {"300 K": [-305, -130, -36, null], "600 K": [-396, -207, -72, null], "900 K": [-454, -261, -107, null]}, "seebeck_coefficient_with_scattering_by_density_of_states_microvolt_per_K": {"300 K": [-259, -92, -14, null], "600 K": [-344, -157, -30, null], "900 K": [-394, -202, -49, null]}, "seebeck_coefficient_by_axis_microvolt_per_K": {"a": {"300 K": [-306, -130, -37, null], "600 K": [-398, -209, -74, null], "900 K": [-456, -264, -111, null]}, "c": {"300 K": [-302, -127, -30, null], "600 K": [-390, -201, -58, null], "900 K": [-442, -248, -83, null]}}, "conductivity_over_relaxation_time_1e18_per_ohm_m_s": {"300 K": [0.13, 1.2, 10, null], "600 K": [0.12, 1.2, 10, null], "900 K": [0.11, 1.1, 9.7, null]}, "conductivity_over_relaxation_time_by_axis_1e18_per_ohm_m_s": {"a": {"300 K": [0.15, 1.5, 13, null], "600 K": [0.15, 1.4, 13, null], "900 K": [0.14, 1.4, 12, null]}, "c": {"300 K": [0.07, 0.67, 5.0, null], "600 K": [0.064, 0.62, 4.7, null], "900 K": [0.058, 0.56, 4.4, null]}}, "fermi_level_above_the_conduction_band_bottom_eV": {"300 K": [-0.02, 0.06, 0.3, null], "600 K": [-0.11, 0.03, 0.29, null], "900 K": [-0.21, -0.02, 0.27, null]}, "conductivity_mass_in_electron_masses": {"300 K": [0.22, 0.23, 0.28, null], "600 K": [0.24, 0.24, 0.28, null], "900 K": [0.25, 0.25, 0.29, null]}, "seebeck_mass_in_electron_masses": {"300 K": [0.23, 0.23, 0.26, null], "600 K": [0.23, 0.24, 0.27, null], "900 K": [0.25, 0.25, 0.28, null]}, "highest_power_factor_over_relaxation_time_1e10_W_per_m_K2_s": {"300 K": 2.1, "600 K": 5.8, "900 K": 12}, "doping_at_that_power_factor_per_cm3": {"300 K": 9e+18, "600 K": 3e+20, "900 K": 3e+20}, "seebeck_coefficient_at_that_power_factor_microvolt_per_K": {"300 K": -134, "600 K": -50, "900 K": -70}, "with_a_coefficient_of_at_least_100_microvolt_per_K": {"highest_power_factor_over_relaxation_time_1e10_W_per_m_K2_s": {"600 K": 5.8, "900 K": 11}, "doping_at_that_power_factor_per_cm3": {"600 K": 3e+19, "900 K": 1e+20}, "seebeck_coefficient_at_that_power_factor_microvolt_per_K": {"600 K": -130, "900 K": -100}}, "gap_of_these_bands_eV": 2.54}, "structure": {"cell": {"a": 4.019, "c": 11.812}, "sites": [["Sr", "2b", "1/3", "2/3", 0], ["Zn", "2a", 0, 0, 0.2188], ["O", "2a", 0, 0, 0.059], ["Se", "2b", "1/3", "2/3", 0.298]], "relaxed_in": "r²SCAN", "starting_structure": "a calculated one, made by putting other elements into a structure from the Materials Project or the Crystallography Open Database and relaxing it with the learned potential PET-OMat"}, "ground_state": {"method": "r²SCAN", "program": "dft", "energy_above_hull_meV_per_atom": 0, "magnetic_order": "none"}, "notes_on_the_results": {"notes": ["The bands have a gap of 2.54 eV, against a gap of 2.64 eV without spin–orbit coupling.", "Within 0.3 eV of their bottom, the conduction bands have minima at Γ (one valley).", "The sums count the calculated bands' states within 1.2 eV of the band edges, with BoltzTraP2's limit on the Fermi function's argument (fd._FD_XMAX) set to 60. For the second set, our script finds the mean squared velocity at each energy in bins of 0.005 meV, on up to eight randomly shifted k-meshes.", "BoltzTraP2 interpolated the bands from 102 k-points that symmetry leaves distinct, and misses further points near the edges by about 2 meV. The crystal's lattice planes lie up to 11.8 Å apart, so each k-point near a band edge was put on a line of 16 across the zone, at right angles to those planes. As a check, the sums were repeated with lines of half as many, and with a Fourier series that is smoother from one line to the next, each time with other random shifts. That changes the given tables of Seebeck coefficients and conductivities by 1% or less, with a coefficient's size taken as at least 86 μV/K and at most 500.", "A null Seebeck coefficient at one doping is where the Fermi level would lie over 0.5 eV beyond the gap, which wasn't calculated.", "The highest power factor is sought among the dopings of 10¹⁷ to 10²¹ per cm³ that give the coefficient the carriers' own sign, and leave the Fermi level within 0.5 eV of the gap. At 600 and 900 K it is still rising at one of those limits. At 600 and 900 K its coefficient is under 100 μV/K in size, so the carriers' own conduction of heat would leave a poor thermoelectric."]}, "run_times": {"this_property": ["r²SCAN+SOC single point with band energies, 2 runs (8 atoms, 72 k-points): 9 s (bands at 36 k-points) and 10 s (bands at 27 k-points) on 16 vCPUs (AMD EPYC).", "r²SCAN+SOC single point with band energies (8 atoms, 72 k-points, bands at 9 k-points): 41 s on 4 vCPUs (Intel Xeon).", "r²SCAN+SOC single point with band energies (8 atoms, 72 k-points, bands at 56 k-points): 77 s on 4 vCPUs (Intel Xeon).", "BoltzTraP2, band interpolation and Boltzmann transport, 3 runs (8 atoms, 16 bands): from 23 s (102 irreducible k-points) to 26 s (70 irreducible k-points) on 4 vCPUs (AMD EPYC), summing to 74 s.", "BoltzTraP2, band interpolation and search for valleys (8 atoms, 16 bands, 52 irreducible k-points): 4 s on 4 vCPUs (AMD EPYC).", "Together these used 18 vCPU-minutes."]}}